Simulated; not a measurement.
{"formula": "PaTc2Al", "space_group": "P4/mmm", "property": "electric field gradients and quadrupole couplings", "method": {"name": "r²SCAN", "program": "dft", "known_error": "In our tests on 74 crystals, 83 quadrupole couplings of various elements lay typically 10% from the measured ones, and within 25% four times in five, though small ones can be far off."}, "notes": ["The gradients are for atoms at rest. Vzz is the tensor's principal value of largest size. A coupling is the size of eQVzz/h, for the isotope's tabulated quadrupole moment Q (Stone, IAEA, INDC(NDS)-0833, 2021).", "Spin–orbit coupling is left out, which can move the gradients at and beside Pa. In our tests it moved some heavy elements' by next to nothing, and Bi's in Bi₂Se₃ by over half.", "The remaining notes are on the crystal's structure and ground state.", "Few compounds of Pa have been made, so a missing competing phase is likelier than usual.", "DFT can miss strong correlation in the 5f bands of protactinium, so the real states at the Fermi level may be quite different."], "caution": "Some of these results are doubtful; see the notes after them.", "values": {"sites": {"Pa": {"Vzz_1e21_V_per_m2": null}, "Tc": {"Vzz_1e21_V_per_m2": -11.0, "asymmetry": 0.14, "isotope": "99Tc", "quadrupole_coupling_size_MHz": 34.4, "highest_NQR_line_MHz": 5.73}, "Al": {"Vzz_1e21_V_per_m2": 1.02, "asymmetry": 0.0, "Vzz_axis": "along c", "isotope": "27Al", "quadrupole_coupling_size_MHz": 3.62, "highest_NQR_line_MHz": 1.09}}}, "structure": {"cell": {"a": 4.489, "c": 3.363}, "sites": [["Pa", "1a", 0, 0, 0], ["Tc", "2e", 0, 0.5, 0.5], ["Al", "1c", 0.5, 0.5, 0]], "relaxed_in": "r²SCAN", "starting_structure": "a calculated one from the Open Quantum Materials Database"}, "ground_state": {"method": "r²SCAN", "program": "dft", "energy_above_hull_meV_per_atom": 11, "magnetic_order": "none"}, "notes_on_the_results": {"notes": ["In 10²¹ V/m², Vzz comes out as +49.4 (asymmetry 0.00) at Pa. That isn't given as a value, since the f shell may be partly filled, and this calculation can't be relied on for which of its orbitals are filled.", "By Löwdin's projections, Al's p orbital along the axis of Vzz holds 0.70 electrons, and the two across it 0.72 each on average. These counts move charge from anions to cations, so they compare only between sites with like neighbours, and to about 0.03 electron. In our tests an imbalance of under 0.2 electron followed the gradient poorly.", "At Tc, a coarser mesh of k-points may change the gradient by up to a quarter, or by 0.04 × 10²¹ V/m² where it is small."]}, "run_times": {"this_property": ["r²SCAN single point with electric field gradients (4 atoms, 14,994 k-points): 34 s on 16 vCPUs (Intel Xeon).", "r²SCAN single point with electric field gradients (4 atoms, 5,508 k-points): 67 s on 4 vCPUs (Intel Xeon).", "r²SCAN single point (4 atoms, 3,146 k-points): 22 s on 4 vCPUs (Intel Xeon).", "Together these used 15 vCPU-minutes."]}}